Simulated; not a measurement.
{"title": "A matched pair for the selective deposition of W: WOCl₄, with aniline as the inhibitor, on W(110) and on Al₂O₃", "precursor": "WOCl₄ [tetrachlorooxotungsten]", "inhibitor": "aniline", "co-reactant": "H₂ [hydrogen]", "method": "Plane-wave PAW DFT, on periodic slabs. Learned potentials quenched any glass and proposed the poses and paths, and r²SCAN+rVV10 refined the lowest, so it gives the structures, bond lengths and charges. The other functionals' energies are single points on those structures, with hybrids only where the slab has a gap. A lower pose or path may exist, and only a few sorts of first reaction were searched. On a layer those were up to three sorts at what is left of the surface, and one attack on the inhibitor.", "known_errors": "Such calculations failed our test of whether they predict a measured selectivity. A kinetic rule, which we fixed beforehand, turned their energies into a call of growth on one surface, on the other, or with no selectivity. It was right for 22 of 50 published cases (44%), where always saying “no selectivity” is right for 25. Of the 25 selective cases it got 6 and had 3 backwards, and it called 9 of the other 25 selective. Where all the functionals agreed it was right for 19 of 38. On 24 further cases it got 11, as does that same guess. This tests the slabs, the energies and that rule together, and says nothing of any one energy's accuracy. The simpler comparisons of rates that are given here weren't tested themselves, and neither they nor the methods' agreement should be read as a forecast of whether or where a film grows. Each surface is one small, ideal patch, which is taken to stay as it is. A rate is that of the most reactive site that was found, however scarce, so a face with few such sites can seem as reactive as one with many. Steps, grain boundaries, dirt, later reactions, the precursor's decomposition in the gas and the growth of nuclei are left out, so a ratio of first steps' rates isn't a film's selectivity. This method's transition states missed our check against measurements: r²SCAN+rVV10 put 18 of 19, mostly of small molecules on silicon and metals, lower against the gas than experiments do, and was off by 0.38 eV on average (76% of their mean size, or 3.7 decades in a rate at 250 °C), and rev-vdW-DF2 by 0.30 eV (59%). A second check judged r²SCAN+rVV10's mean errors by pass marks that we fixed beforehand. Its measurements are mostly of small molecules, and its desorptions mostly of weakly bound ones, near 200 K. The 55 free-energy barriers to desorption from metals were 22% off, mostly too high, which passes, but is no better than guessing one value for all (rev-vdW-DF2 was 30% off, mostly too low, and misses). Without Au and Ag r²SCAN+rVV10's error is 32%, which would miss. The 31 on bare oxides and graphite were 18% off, which passes (rev-vdW-DF2 was 29% off, and misses). The 20 prefactors of desorption were 1.5 decades off, mostly too high, which only just passes, but is no better than guessing one value for all. The 16 free-energy barriers to a first reaction on metals were 26% off, mostly too low, which misses (rev-vdW-DF2 was 26% off, mostly too low, and misses). The 14 free-energy barriers to a layer's decomposition on metals were 51% off, mostly too high, which misses, and is no better than guessing one value for all (rev-vdW-DF2 was 50% off, and misses). The worst was four times too high, in a perfect layer that left its fragments no free site, and 3 more layers gave no value. The 10 chances that a precursor reacts at a collision were 4.2 decades off, too high in 8, which misses, and is no better than guessing one value for all (rev-vdW-DF2 was 4.0 decades off, too high in 8, and misses). About half of those references are our estimates from the dose that saturates a face, whereas the calculation is for its best site. The 12 chances that H₂ or CH₄ reacts at a collision with a metal were 1.6 decades off, too high in 12, which passes (rev-vdW-DF2 was 1.0 decades off, too high in 10, and passes). The 43 full layers' densities were 27% off, which misses. On metals the outcome was right for 42 of 43 molecules that react on heating, and 18 of 27 that leave whole, which misses. Another 5 of its slowest cases hadn't ended. No rate was checked for a precursor of Mo, Ru or Hf, on a native oxide, or for any precursor on a layer. The Al₂O₃ slab isn't in its lowest form. The values here count from the slab as it was prepared, unless they say otherwise.", "definitions": "Energies are electronic ones, in eV, with no zero-point term. A binding energy, a top and a reaction energy count from the surface and the molecule apart, and are negative where they lie lower. A reaction's top is its highest saddle, or what stands in for one, and its products may lie higher still. Its barrier is that top above the whole molecule's bound state, as it's given. No barrier was searched between that state and the gas or a path's start, so the desorption barrier is taken as the binding's size. A reaction's values are those of the site where its path was followed, and its product may lie lower at another. A table of the fastest reaction's rates takes each method's own fastest at each temperature. But on a layer each reaction's way in from the gas was followed too, and gives the top where it's the harder step. A layer's loss counts from the intact layer, with any co-reactant apart. It's that of one of the better-held molecules, so a weaker one may go sooner, and the last ones later. A method that has no value for it is given r²SCAN+rVV10's in the fates. Those and the uptakes are a freshly dosed layer's, before any co-reactant. A star marks what is bound to the surface, and ·H a molecule or ligand that has taken up a hydrogen.", "rates": {"about": "Rates are by transition-state theory, from each named method's energies on r²SCAN+rVV10's structures, with a value for each temperature. The spread is the range of the methods' logarithms. rev-vdW-DF2 and optB88-vdW are close kin, so their agreement shows little. Gases are ideal, with their translation, rigid rotation, symmetry number and spin. Calculated vibrations are r²SCAN+rVV10's harmonic ones, of the whole molecule and of the surface's light atoms that it engages. A small imaginary one counts as real, and any under 50 cm⁻¹ is raised to that. Vibrations from the clean face are r²SCAN+rVV10's harmonic ones for the same sort of state without the inhibitor, so they leave out any entropy that crowding takes. Estimated vibrations come from a rule of ours, which turns a gas's rigid motions into soft vibrations and is fitted to calculated ones, so their prefactors are only typical ones. On 919 calculated states, most of them outside that fit, it misses the free energy's thermal part by 12% on average (about 13-fold in a rate at 280 °C), and by far more with bulky ligands, so it's shifted to match a like calculated state where there is one. Every site is taken to cover 0.2 nm², to match the calculated one, to ignore its neighbours and to trap each molecule that strikes it while it's empty. Desorption follows from that by detailed balance. “At once” marks a constant over kT/h, about 10¹³ s⁻¹, where this theory fails and no spread is given. A reaction's rate is how fast an unreacted site is converted for good, if that were its only reaction. A product can fall back until its by-product leaves, or until a further step uses it up, which is assumed to take a second. Only the time that a site spends unreacted is counted, so a rate can exceed that step's. A reaction with no barrier, whose product lies below the bound molecule, is taken straight from the gas, with no wait as that molecule, so its rate is an upper limit. A layer's group that leaves as a molecule counts as lost only once it's in the gas. An H atom that splits off an arriving molecule on a metal is assumed not to return. The rate includes the wait for a molecule, so it can't exceed the collisions, and methods that all reach that limit may still differ on the barrier. Tunnelling, other conformers and a weakly bound molecule's free gliding are left out, so the spread isn't the whole error. These are single steps on an ideal face, and not rates of growth.", "celsius": [250, 400, 550], "pressures_Pa": {"precursor": 10, "inhibitor": 100, "co-reactant": 100}}, "surfaces": {"W(110)": {"is": "bare W(110)", "work_function_eV": {"r²SCAN+rVV10": 4.99}}, "Al₂O₃": {"is": "amorphous Al₂O₃ with 7.2 OH per nm²", "note": "This is one patch of 1.1 nm² of one glass, whose sites differ from each other and from other patches'.", "slab's_band_edges_from_the_vacuum_eV": {"r²SCAN+rVV10": {"highest_filled": -6.72, "lowest_empty": -2.14}, "HSE06-D3(BJ)": {"highest_filled": -7.6, "lowest_empty": -1.92}}}}, "precursor_on_the_clean_surfaces": {"W(110)": {"cell": "1.13 nm², 64 atoms before the gas, 3×3 k-points and 540 eV", "doubts": ["Some of these results are doubtful; see the notes after them."], "whole_molecule": {"held_by": "4 bonds between its W and the face's W, 3 bonds between its O and the face's W and 3 bonds between its Cl and the face's W", "shortest_distances_Å": {"its W to the face's W": 2.63, "its O to the face's W": 2.06, "its Cl to the face's W": 2.44}, "its_most_stretched_bond": "W–O, by 25%", "bader_charge_of_the_bound_molecule_e": -1.97, "binding_energy_eV": {"r²SCAN+rVV10": -5.27, "rev-vdW-DF2": -4.69, "optB88-vdW": -4.59, "spread": "0.68 eV (13%)"}, "vibrations": "calculated", "desorption": {"log10_prefactor_per_second_at_400_C": 17.9, "log10_rate_constant_per_second": {"r²SCAN+rVV10": [-31.8, -20.7, -13.7], "rev-vdW-DF2": [-26.1, -16.3, -10.1], "optB88-vdW": [-25.1, -15.5, -9.5], "spread": [6.7, 5.2, 4.2]}}}, "fastest_reaction_by_r²SCAN+rVV10_at_400_C": {"equation": "WOCl₄ → WOCl* + Cl* + Cl* + Cl*, in which further bonds part too", "doubts": ["Some of these results are doubtful; see the notes after them."], "sort": "scission of its W–Cl bond", "bader_charge_of_the_gas's_atoms_at_its_end_e": -2.78, "reaction_energy_eV": {"r²SCAN+rVV10": -7.42, "rev-vdW-DF2": -6.68, "optB88-vdW": -6.51, "spread": "0.91 eV (12%)"}, "vibrations": "calculated", "notes_on_the_results": {"doubts": ["No barrier was found on the path to its product, so its rate is an upper limit.", "Bonds other than its own changed too, and the energies include that.", "Its reaction energy is that of a lower form of the product, to which no way was calculated."]}}, "other_reactions": [{"equation": "WOCl₄ → WCl₄* + O*", "r²SCAN+rVV10": {"reaction_energy_eV": -6.4}, "notes_on_the_results": {"doubts": ["No path was found."]}}], "notes_on_the_results": {"doubts": ["The bound molecule has a bond far longer than in the gas (W–O, by 25%), so it's only loosely called whole."]}}, "Al₂O₃": {"cell": "1.11 nm², 111 atoms before the gas, 1×1 k-points and 540 eV", "doubts": ["Some of these results are doubtful; see the notes after them."], "whole_molecule": {"held_by": "1 bond between its W and the face's O, 2 hydrogen bonds between its Cl and the face's H and 1 hydrogen bond between its O and the face's H", "shortest_distances_Å": {"its W to the face's O": 2.02, "its Cl to the face's H": 2.09, "its O to the face's H": 2.17}, "its_most_stretched_bond": "W–Cl, by 12%", "bader_charge_of_the_bound_molecule_e": -0.21, "binding_energy_eV": {"r²SCAN+rVV10": -1.79, "rev-vdW-DF2": -1.46, "optB88-vdW": -1.69, "HSE06-D3(BJ)": -1.96, "ωB97M-V": -1.88, "spread": "0.50 eV (28%)"}, "vibrations": "calculated", "desorption": {"log10_prefactor_per_second_at_400_C": 17.8, "log10_rate_constant_per_second": {"r²SCAN+rVV10": [2.3, 5.7, 7.9], "rev-vdW-DF2": [5.4, 8.2, 9.9], "optB88-vdW": [3.2, 6.5, 8.5], "HSE06-D3(BJ)": [0.6, 4.5, 6.9], "ωB97M-V": [1.3, 5.0, 7.3], "spread": [4.8, 3.7, 3.0]}}}, "fastest_reaction_by_r²SCAN+rVV10_at_400_C": {"equation": "O–H* + WOCl₄ → O–WOCl₃* + HCl", "sort": "exchange of its Cl with the face's O–H", "lengths_at_its_top_Å": {"O–H, parting": 1.26, "H–Cl, forming": 1.52, "W–O, forming": 1.88}, "reaction_energy_with_the_by_product_in_the_gas_eV": {"r²SCAN+rVV10": -1.25, "rev-vdW-DF2": -1.05, "optB88-vdW": -1.2, "HSE06-D3(BJ)": -1.44, "ωB97M-V": -1.41, "spread": "0.39 eV (31%)"}, "desorption_barrier_of_the_by_product_eV": {"r²SCAN+rVV10": 0.52, "rev-vdW-DF2": 0.43, "optB88-vdW": 0.53, "HSE06-D3(BJ)": 0.53, "ωB97M-V": 0.55, "spread": "0.12 eV (23%)"}, "vibrations": "calculated", "log10_prefactor_per_second_at_400_C": 13.4}, "other_reactions": [{"equation": "WOCl₄ → WOCl₃* + Cl*, with one of the face's O pulled off it and onto the W in the product's settled form", "doubts": ["Some of these results are doubtful; see the notes after them."], "r²SCAN+rVV10": {"reaction_energy_eV": -2.26}, "notes_on_the_results": {"doubts": ["At 400 °C its product mostly falls back.", "Its reaction energy is that of a lower form of the product, to which no way was calculated."]}}], "notes_on_the_results": {"doubts": ["One of the face's protons moved to, or well towards, another atom under the bound molecule. The binding includes that, and no barrier to it was searched for."]}}}, "inhibitor_on_the_clean_surfaces": {"W(110)": {"cell": "1.13 nm², 64 atoms before the gas, 3×3 k-points and 510 eV", "whole_molecule": {"held_by": "10 bonds between its C and the face's W and 1 bond between its N and the face's W", "shortest_distances_Å": {"its C to the face's W": 2.19, "its N to the face's W": 2.28}, "its_most_stretched_bond": "C–C, by 6%", "bader_charge_of_the_bound_molecule_e": -1.12, "binding_energy_eV": {"r²SCAN+rVV10": -3.68, "rev-vdW-DF2": -3.2, "optB88-vdW": -2.91, "spread": "0.77 eV (21%)"}, "vibrations": "calculated", "desorption": {"log10_prefactor_per_second_at_400_C": 19.1, "log10_rate_constant_per_second": {"r²SCAN+rVV10": [-16.1, -8.2, -3.3], "rev-vdW-DF2": [-11.5, -4.6, -0.3], "optB88-vdW": [-8.7, -2.4, 1.5], "spread": [7.4, 5.8, 4.8]}}}, "fastest_reaction_by_r²SCAN+rVV10_at_400_C": {"equation": "aniline → NHPh* + H*, by N–H scission", "doubts": ["Some of these results are doubtful; see the notes after them."], "sort": "scission of its N–H bond", "lengths_at_its_top_Å": {"N–H, parting": 1.38}, "bader_charge_of_the_gas's_atoms_at_its_end_e": -1.82, "reaction_energy_eV": {"r²SCAN+rVV10": -3.94, "rev-vdW-DF2": -3.4, "optB88-vdW": -3.14, "spread": "0.80 eV (20%)"}, "vibrations": "calculated", "log10_prefactor_per_second_at_400_C": 13.6, "notes_on_the_results": {"doubts": ["By r²SCAN+rVV10 at 400 °C its H could return within a second, so its rate holds only if that H is carried off.", "Its reaction energy is that of a lower form of the product, to which no way was calculated."]}}, "other_reactions": [{"equation": "aniline → C₆H₆N* + H*, by C–H scission", "r²SCAN+rVV10": {"reaction_energy_eV": -3.82}}]}, "Al₂O₃": {"cell": "1.11 nm², 111 atoms before the gas, 1×1 k-points and 540 eV", "whole_molecule": {"held_by": "1 bond between its N and the face's Al", "shortest_distances_Å": {"its N to the face's Al": 2.1}, "its_most_stretched_bond": "N–C, by 3%", "bader_charge_of_the_bound_molecule_e": 0.04, "binding_energy_eV": {"r²SCAN+rVV10": -1.44, "rev-vdW-DF2": -1.32, "optB88-vdW": -1.52, "HSE06-D3(BJ)": -1.51, "ωB97M-V": -1.55, "spread": "0.23 eV (16%)"}, "vibrations": "calculated", "desorption": {"log10_prefactor_per_second_at_400_C": 17.8, "log10_rate_constant_per_second": {"r²SCAN+rVV10": [5.4, 8.2, 10.0], "rev-vdW-DF2": [6.6, 9.1, 10.7], "optB88-vdW": [4.7, 7.6, 9.5], "HSE06-D3(BJ)": [4.8, 7.7, 9.6], "ωB97M-V": [4.5, 7.5, 9.3], "spread": [2.1, 1.4]}}}, "fastest_reaction_by_r²SCAN+rVV10_at_400_C": {"equation": "OH* + aniline → NHPh* + H₂O", "sort": "condensation of its N–H with the face's O–H group", "lengths_at_its_top_Å": {"N–H, parting": 1.31, "H–O, forming": 1.21, "Al–N, forming": 1.96}, "reaction_energy_with_the_by_product_in_the_gas_eV": {"r²SCAN+rVV10": 0.28, "rev-vdW-DF2": 0.31, "optB88-vdW": 0.21, "HSE06-D3(BJ)": 0.16, "ωB97M-V": 0.24, "spread": "0.15 eV (54%)"}, "the_same_with_the_product_settled_to_a_lower_form_which_the_rates_do_not_use_eV": {"r²SCAN+rVV10": 0.14, "rev-vdW-DF2": 0.18, "optB88-vdW": 0.05, "HSE06-D3(BJ)": -0.06, "ωB97M-V": 0.05, "spread": "0.24 eV (171%)"}, "desorption_barrier_of_the_by_product_eV": {"r²SCAN+rVV10": 0.61, "rev-vdW-DF2": 0.57, "optB88-vdW": 0.6, "HSE06-D3(BJ)": 0.6, "ωB97M-V": 0.57, "spread": "0.04 eV (7%)"}, "vibrations": "calculated", "log10_prefactor_per_second_at_400_C": 12.6}, "other_reactions": [{"equation": "aniline → NHPh* + H*, by N–H scission", "r²SCAN+rVV10": {"reaction_energy_eV": -0.71}, "notes_on_the_results": {"doubts": ["At 400 °C its product mostly falls back."]}}]}}, "inhibitor_layers": {"W(110)": {"form": "a layer of C₆H₆N from aniline, held by N–W and C–W bonds (aniline → C₆H₆N* + ½ H₂)", "molecules_in_the_cell": 4, "molecules_per_nm2": 2.7, "height_Å": 3.5, "bonds_to_the_face": {"N–W": {"for_each_molecule": 2.0, "mean_Å": 2.21}, "C–W": {"for_each_molecule": 6.0, "mean_Å": 2.4}}, "share_of_the_face_hidden_from_above": 0.9, "widest_opening_from_above_Å": 1.9, "widest_opening_with_one_missing_Å": 4.2, "energy_of_adding_the_first_eV": {"r²SCAN+rVV10": -3.16, "rev-vdW-DF2": -2.84, "optB88-vdW": -2.62, "spread": "0.54 eV (17%)"}, "loss_by_H₂": {"equation": "C₆H₆N* + H₂ → aniline + H*", "doubts": ["Some of these results are doubtful; see the notes after them."], "note": "In r²SCAN+rVV10 its top is crossed far faster than this, and the rate is set by the escape of what leaves.", "reaction_energy_with_the_by_product_in_the_gas_eV": {"rev-vdW-DF2": 1.9, "optB88-vdW": 1.74}, "vibrations": "calculated", "notes_on_the_results": {"doubts": ["Its path passes through a minimum at -1.43 eV in r²SCAN+rVV10, and its rate includes the wait there, with another state's vibrations standing in for that minimum's.", "The layer is crowded, in that its weakest molecule gains 1.6 eV less than a lone one in r²SCAN+rVV10. Any one molecule's loss can relieve that, so a fast loss may only thin the layer."]}}}, "Al₂O₃": {"form": "a layer of C₆H₆N from aniline, held by N–Al bonds, in place of some of the face's OH (aniline + OH* → C₆H₆N* + H₂O)", "molecules_in_the_cell": 5, "molecules_per_nm2": 4.5, "height_Å": 4.5, "bonds_to_the_face": {"N–Al": {"for_each_molecule": 1.4, "mean_Å": 1.93}}, "hydrogen_bonds": {"the face's O–H to its N": {"for_each_molecule": 0.4, "mean_Å": 2.1}}, "share_of_the_face_hidden_from_above": 0.94, "widest_opening_from_above_Å": 1.5, "widest_opening_with_one_missing_Å": 2.7, "face's_protons_left_in_the_cell": {"O–H": 3}, "energy_of_adding_the_first_eV": {"r²SCAN+rVV10": 0.14, "rev-vdW-DF2": 0.19, "optB88-vdW": 0.05, "HSE06-D3(BJ)": -0.06, "ωB97M-V": 0.06, "spread": "0.25 eV (179%)"}, "loss_by_heat": {"equation": "C₆H₆N* + H* → aniline", "doubts": ["Some of these results are doubtful; see the notes after them."], "note": "In r²SCAN+rVV10 its top is crossed far faster than this, and the rate is set by the escape of what leaves.", "reaction_energy_with_the_by_product_adsorbed_eV": {"r²SCAN+rVV10": -0.53, "rev-vdW-DF2": -0.49, "optB88-vdW": -0.52, "HSE06-D3(BJ)": -0.57, "ωB97M-V": -0.64, "spread": "0.15 eV (28%)"}, "reaction_energy_with_the_by_product_in_the_gas_eV": {"r²SCAN+rVV10": 1.11, "rev-vdW-DF2": 1.03, "optB88-vdW": 1.32, "HSE06-D3(BJ)": 1.11, "ωB97M-V": 1.23, "spread": "0.29 eV (26%)"}, "vibrations": "calculated", "log10_rate_per_molecule_per_second": {"r²SCAN+rVV10": [4.2, 7.5, 9.5], "rev-vdW-DF2": [5.4, 8.4, 10.2], "optB88-vdW": [2.4, 6.0, 8.3], "HSE06-D3(BJ)": [3.9, 7.2, 9.2], "ωB97M-V": [2.1, 5.8, 8.1], "spread": [3.3, 2.6, 2.1]}, "notes_on_the_results": {"doubts": ["The layer is crowded, in that its weakest molecule gains 0.3 eV less than a lone one in r²SCAN+rVV10. Any one molecule's loss can relieve that, so a fast loss may only thin the layer."]}}, "loss_by_H₂": {"equation": "C₆H₆N* + H₂ → aniline + H*", "doubts": ["Some of these results are doubtful; see the notes after them."], "reaction_energy_with_the_by_product_in_the_gas_eV": {"r²SCAN+rVV10": 1.55, "rev-vdW-DF2": 1.4, "optB88-vdW": 1.68, "HSE06-D3(BJ)": 1.52, "ωB97M-V": 1.68, "spread": "0.28 eV (18%)"}, "vibrations": "calculated", "notes_on_the_results": {"doubts": ["The layer is crowded, in that its weakest molecule gains 0.3 eV less than a lone one in r²SCAN+rVV10. Any one molecule's loss can relieve that, so a fast loss may only thin the layer."]}}, "notes_on_the_results": {"doubts": ["At 200 °C, with the inhibitor at 100 Pa and what it gives off at 0.1 Pa, this layer's free energy is about 1.2 eV a cell above that of the clean face, by r²SCAN+rVV10 and a lone molecule's thermal terms. So it would fill only with more of the inhibitor, or less of that gas."]}}}, "precursor_on_a_full_layer": {"W(110)": {"cell": "1.48 nm², with 136 atoms in the slab and its layer, 2×2 k-points and a cutoff of 540 eV", "doubts": ["Some of these results are doubtful; see the notes after them."], "not_searched": ["The clean face's reaction WOCl₄ → WCl₄* + O* wasn't searched here."], "whole_molecule": {"held_by": "the charge that it has traded with the surface, with no bond or hydrogen bond, going by distances", "shortest_distances_Å": {"its Cl to an inhibitor's H": 2.44}, "height_of_its_W_above_the_undisturbed_layer's_highest_heavy_atom_Å": 0.8, "bader_charge_of_the_bound_molecule_e": -0.86, "binding_energy_eV": {"r²SCAN+rVV10": -2.01, "rev-vdW-DF2": -1.64, "optB88-vdW": -1.89, "spread": "0.37 eV (18%)"}, "vibrations": "estimated", "desorption": {"log10_prefactor_per_second_at_400_C": 16.7, "log10_rate_constant_per_second": {"r²SCAN+rVV10": [-1.3, 2.8, 5.3], "rev-vdW-DF2": [2.3, 5.5, 7.5], "optB88-vdW": [-0.1, 3.7, 6.0], "spread": [3.6, 2.7, 2.2]}}}, "note_on_the_rates": "They take the molecule to wait as the bound ion, whose coverage isn't known. An empty site's rate, which is an upper limit, has a log10 of 2.3 at 400 °C in r²SCAN+rVV10.", "other_reactions": [{"equation": "[C₆H₆N]* + WOCl₄ → Cl* + [C₆H₆N]WOCl₃*, where the inhibitor's group is in square brackets", "doubts": ["Some of these results are doubtful; see the notes after them."], "r²SCAN+rVV10": {"reaction_energy_eV": -1.67}, "notes_on_the_results": {"doubts": ["No barrier was found.", "At 400 °C its product mostly falls back.", "That nothing hinders its way from the gas is the learned potential's finding alone."]}}], "notes_on_the_results": {"doubts": ["The bound precursor is partly or wholly an ion, with no bond to the face or the layer. Such ions repel, so this binding holds only for about one to a cell, and doesn't show that they would fill the sites. No hybrid checked that transfer of charge, which semilocal functionals tend to overstate."]}}, "Al₂O₃": {"note": "These take the layer as given, though r²SCAN+rVV10 doesn't show it to stay at 250 or 400 or 550 °C.", "cell": "1.11 nm², with 166 atoms in the slab and its layer, 1×1 k-points and a cutoff of 540 eV", "doubts": ["Some of these results are doubtful; see the notes after them."], "whole_molecule": {"held_by": "no bond or hydrogen bond, going by distances", "shortest_distances_Å": {"its Cl to an inhibitor's H": 2.84}, "height_of_its_W_above_the_undisturbed_layer's_highest_heavy_atom_Å": 2.1, "bader_charge_of_the_bound_molecule_e": -0.28, "binding_energy_eV": {"r²SCAN+rVV10": -0.52, "rev-vdW-DF2": -0.47, "optB88-vdW": -0.68, "HSE06-D3(BJ)": -0.55, "spread": "0.21 eV (40%)"}, "vibrations": "estimated", "desorption": {"log10_rate_constant_per_second": {"r²SCAN+rVV10": ["at once", "at once", "at once"], "rev-vdW-DF2": ["at once", "at once", "at once"], "optB88-vdW": [11.5, 12.7, "at once"], "HSE06-D3(BJ)": [12.8, "at once", "at once"]}}}, "notes_on_the_results": {"doubts": ["D3's coefficients for W switch near these structures, by a step of about 0.12 eV for each such atom, so HSE06-D3(BJ)'s values are less sure."]}}}, "precursor_on_a_layer_with_one_molecule_missing": {"W(110)": {"cell": "1.48 nm², with 123 atoms in the slab and its layer, 2×2 k-points and a cutoff of 540 eV", "not_searched": ["No further reaction was searched, since in the learned potential the precursor reacts freely with the face itself."], "whole_molecule": {"held_by": "bonding of its W to the face's W, bonding of its O to the face's W, bonding of its Cl to the face's W and hydrogen bonding of its Cl to an inhibitor's H", "shortest_distances_Å": {"its O to the face's W": 2.03, "its W to the face's W": 2.57}, "height_of_its_W_above_the_undisturbed_layer's_highest_heavy_atom_Å": -0.1, "bader_charge_of_the_bound_molecule_e": -2.27, "binding_energy_eV": {"r²SCAN+rVV10": -5.06, "rev-vdW-DF2": -4.47, "optB88-vdW": -4.48, "spread": "0.59 eV (12%)"}, "vibrations": "estimated", "desorption": {"log10_prefactor_per_second_at_400_C": 17.7, "log10_rate_constant_per_second": {"r²SCAN+rVV10": [-29.8, -19.2, -12.5], "rev-vdW-DF2": [-24.1, -14.8, -8.9], "optB88-vdW": [-24.2, -14.9, -8.9], "spread": [5.7, 4.4, 3.6]}}}, "fastest_reaction_by_r²SCAN+rVV10_at_400_C": {"equation": "WOCl₄ → its products* (W–Cl parted)", "doubts": ["Some of these results are doubtful; see the notes after them."], "sort": "the reaction of a pose as DFT relaxed it", "reaction_energy_eV": {"r²SCAN+rVV10": -5.17, "rev-vdW-DF2": -4.61, "optB88-vdW": -4.56, "spread": "0.61 eV (12%)"}, "vibrations": "estimated", "notes_on_the_results": {"doubts": ["No barrier was found on the path to its product, so its rate is an upper limit.", "That nothing hinders its way from the gas is the learned potential's finding alone."]}}, "other_reactions": [{"equation": "WOCl₄ → WOCl₃* + Cl*", "doubts": ["Some of these results are doubtful; see the notes after them."], "r²SCAN+rVV10": {"reaction_energy_eV": -5.17}, "notes_on_the_results": {"doubts": ["At 400 °C its product mostly falls back.", "Its saddle wasn't followed down to the reactants and the products."]}}]}, "Al₂O₃": {"note": "These take the layer as given, though r²SCAN+rVV10 doesn't show it to stay at 250 or 400 or 550 °C.", "cell": "1.11 nm², with 155 atoms in the slab and its layer, 1×1 k-points and a cutoff of 540 eV", "doubts": ["Some of these results are doubtful; see the notes after them."], "whole_molecule": {"held_by": "bonding of its Cl to the face's Al and hydrogen bonding of its O to an inhibitor's H", "shortest_distances_Å": {"its O to an inhibitor's H": 2.12, "its Cl to the face's Al": 2.59}, "height_of_its_W_above_the_undisturbed_layer's_highest_heavy_atom_Å": -0.8, "bader_charge_of_the_bound_molecule_e": -0.49, "binding_energy_eV": {"r²SCAN+rVV10": -0.75, "rev-vdW-DF2": -0.59, "optB88-vdW": -0.91, "HSE06-D3(BJ)": -0.75, "spread": "0.32 eV (43%)"}, "vibrations": "estimated", "desorption": {"log10_prefactor_per_second_at_400_C": 17.6, "log10_rate_constant_per_second": {"r²SCAN+rVV10": [10.9, 12.4, "at once"], "rev-vdW-DF2": [12.4, "at once", "at once"], "optB88-vdW": [9.4, 11.2, 12.4], "HSE06-D3(BJ)": [10.9, 12.4, "at once"], "spread": [3.0, null, null]}}}, "notes_on_the_results": {"doubts": ["D3's coefficients for W switch near these structures, by a step of about 0.11 eV for each such atom, so HSE06-D3(BJ)'s values are less sure."]}}}, "comparison": {"about": "These are calculated steps on ideal slabs, and no forecast of whether or where a film grows, even where the methods agree. A rule that we built on such steps called 22 of 50 published cases of selective deposition rightly (44%), where always saying “no selectivity” gets 25. What follows comes from the same states as the rates above. The precursor's uptake is how often an empty site gains it for at least a second. Where the bound molecule stays that long, every collision is assumed to count, less any that a calculated saddle before that state turns back. Otherwise it's the collisions times the chance of its likeliest reaction that leaves its central atom there. It has a range where a product can fall back or carry that atom off, or where the whole molecule, if it ignored its neighbours, would fill most sites but leaves within a second, as the further step that uses that state up takes a second or no time. Where r²SCAN+rVV10 has a by-product leave within that second, its calculated exit is the further step, and gives no range. By our own criterion the inhibitor stays where a lone molecule takes the layer's form within 100 s at 100 Pa, and then can't return to the gas within a second. A form that loses an H to a metal, or an acidic one to a bare metallic nitride's N or a metal's adsorbed O (whose hop to the metal is assumed), stays instead unless it's over 0.2 eV uphill in free energy, with that H adsorbed or gone as H₂ at 0.1 Pa, and always where we lack the H's energy. The layer is then taken to be complete, unless heat removes one of its molecules, or takes one over the top of a scission on a metal (other than a β hydrogen's), within a second, which may only thin it, and the precursor then has no rate. Nor has it where a form that wouldn't last crosses such a top, or loses one of two fragments other than H, sooner than it returns to the gas. Otherwise, where no form stays the surface is taken to be clean, though a few molecules may still break there, and where only another form does, whose layer wasn't calculated, the precursor has no rate. A layer is full by our own cut-off on what a further molecule gains, and a missing molecule's site is as it was before the inhibitor came. Further bonds, cross-links and reactions of a molecule's leftover ligands are left out, and only a few sorts of loss were searched. A form that has given off a by-product is assumed not to return, though on a hydroxylated oxide it might, by taking a neighbouring OH's proton.", "the_inhibitor's_fate": {"W(110)": {"note": "These leave out its decomposition, which has no calculated rate.", "r²SCAN+rVV10": ["stays unless it decomposes", "stays unless it decomposes", "stays unless it decomposes"], "rev-vdW-DF2": ["stays unless it decomposes", "stays unless it decomposes", "stays unless it decomposes"], "optB88-vdW": ["stays unless it decomposes", "stays unless it decomposes", "stays unless it decomposes"]}, "Al₂O₃": {"r²SCAN+rVV10": ["thins or decomposes", "thins or decomposes", "thins or decomposes"], "rev-vdW-DF2": ["reacts too slowly to stay", "thins or decomposes", "thins or decomposes"], "optB88-vdW": ["thins or decomposes", "thins or decomposes", "thins or decomposes"], "HSE06-D3(BJ)": ["thins or decomposes", "thins or decomposes", "thins or decomposes"], "ωB97M-V": ["reacts too slowly to stay", "thins or decomposes", "thins or decomposes"]}}, "log10_of_the_precursor's_uptake_on_W(110)_over_that_on_Al₂O₃": {"without the inhibitor": {"r²SCAN+rVV10": [0.0, 0.0, 0.0], "rev-vdW-DF2": [0.0, 0.0, 0.0], "optB88-vdW": [0.0, 0.0, 0.0], "spread": [0.0, 0.0, 0.0]}}, "at_400_C": {"the inhibitor": "By r²SCAN+rVV10, on W(110) the inhibitor stays unless it decomposes, and on Al₂O₃ it thins or decomposes. On W(110) no rate is given for the layer's loss by heat. On Al₂O₃ heat removes a better-held molecule of the layer in about 10^-7 s (C₆H₆N* + H* → aniline, +1.1 eV). What that leaves can differ from the calculated gap. The film's own surface is like W(110), so in this model further doses of the inhibitor would fare on the film as they do there.", "without the inhibitor": "By r²SCAN+rVV10, on W(110) the precursor binds by 5.3 eV and stays, and is assumed to be taken up at every collision, which is an upper limit, as any barrier on its way in is left out. On W(110) its bound state already has a bond far longer than in the gas, and so is partly reacted. On Al₂O₃ the precursor is taken up by reacting (O–H* + WOCl₄ → O–WOCl₃* + HCl), at about 10^4 s⁻¹. Its calculated uptake is within tenfold on the two by all 3 methods. It's over 1 s⁻¹ on both by all 3 methods."}}, "run_times": {"about": "Measured hours of all the calculations that this pair draws on, most of which other records share. A card is a GPU.", "programs": ["dft", "dft", "PET-MAD-S 1.6.0", "simple-dftd3 1.7"], "r²SCAN+rVV10": {"core_hours": 1457.55}, "rev-vdW-DF2": {"core_hours": 126.31}, "optB88-vdW": {"core_hours": 189.4}, "HSE06-D3(BJ)": {"core_hours": 54.17, "card_hours": 0.12}, "ωB97M-V": {"core_hours": 53.99, "card_hours": 0.18}, "searches, and other runs": {"core_hours": 690.29, "card_hours": 0.35}}}